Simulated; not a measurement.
{"formula": "Ga8SbAs7", "space_group": "F-43m", "property": "point defect", "of": {"defect": "C on As's site", "site": ["As", "24g", 0.0001, 0.25, 0.25]}, "method": {"name": "r²SCAN supercell at one k-point, searched from several starting structures in PBEsol, corrected for its size, and set against HSE06's band edges, with the energies of the states that are stable or nearly so from a larger supercell of 128 atoms", "program": "VASP 6.6.1, with our DFT code for the band edges and the permittivity, and pydefect 0.10.1 for the correction", "known_error": "Twenty-four acceptors' levels were 0.26 eV from measured ones on average, and mostly too deep; formation energies were 0.5 eV off for Schottky and Frenkel pairs, nearly all in halides, and a like calculation of neutral oxygen vacancies was 0.8 eV off; those tests had no larger supercell, with which 21 acceptors' error fell from 0.22 to 0.16 eV."}, "notes": ["Only the nearest neighbours are listed, so longer bonds may be left out. An element's sites are numbered in the order in which the structure lists them.", "The remaining notes are on the crystal's structure and ground state.", "With spin–orbit coupling a gap in r²SCAN is usually too narrow, so it needn't be nearer the real one than the gap without."], "caution": "Some of these results are doubtful; see the notes after them.", "values": {"host_band_gap_eV": 0.91, "stable_charges": [0, -1], "transition_levels": [{"charges": "0/-1", "above_valence_band_eV": 0.03, "below_conduction_band_eV": 0.88, "kind": "shallow acceptor"}], "formation_energy_with_fermi_level_at_valence_band_top_eV": {"0": 2.12, "-1": 2.15}, "formation_energy_with_fermi_level_in_mid_gap_eV": 1.69, "growth_for_these_energies": {"favours_the_defect": "most", "chemical_potentials_from_elements_at_0_K_eV": {"C": 0.0, "As": -0.91}, "in_equilibrium_with": ["the phases into which the crystal would decompose, in its place", "elemental C", "elemental Ga", "solid GaSb from the Materials Project"]}}, "structure": {"cell": {"a": 11.455}, "sites": [["Ga", "16e", 0.1295, 0.1295, 0.1295], ["Ga", "16e", 0.6247, 0.6247, 0.6247], ["Sb", "4a", 0, 0, 0], ["As", "4b", 0.5, 0.5, 0.5], ["As", "24g", 0.0001, 0.25, 0.25]], "relaxed_in": "r²SCAN", "starting_structure": "an ordered model of a disordered alloy, made by putting other elements into a structure from the Materials Project or the Crystallography Open Database and relaxing it with the learned potential PET-OMat"}, "ground_state": {"method": "r²SCAN", "program": "our DFT code", "energy_above_hull_meV_per_atom": 18, "magnetic_order": "none"}, "notes_on_the_results": {"notes": ["Charges from +1 to −1 were calculated, in a supercell of 64 atoms whose images lie 11.5 Å apart. There, at one mean-value k-point, away from Γ, VASP relaxed 21 defect structures with PBEsol, and then, with r²SCAN, the best at each charge that the defect held. A relaxation stops, often at its first step in the second functional, once it is predicted to gain under 4 meV more in the first or 8 meV in the second, and that gain is counted. One that runs out of steps may have up to 50 meV left. The size correction (after Kumagai and Oba) uses a static permittivity of 13.2, from our DFT code's perturbation theory with r²SCAN. That functional gives this crystal a direct gap of only 0.55 eV, so the permittivity is a rough one, from a coarse k-mesh that avoids the points of high symmetry. Each of two sites of As had its own search through the charges. The numbers here are for the site As2, on which the defect costs least in r²SCAN, to within 0.05 eV, at a charge of −1.", "Aligned by the mean electrostatic potential, HSE06's valence-band top lies 0.16 eV below r²SCAN's, and its conduction-band bottom 0.23 eV above r²SCAN's, whose gap is 0.53 eV with the supercell's settings. These values leave out spin–orbit coupling, which narrows the ground state's gap by 0.14 eV. Unless it is said below, a deep level stays put while those edges move, so its depth changes by that edge's shift.", "With r²SCAN, VASP also relaxed the states that are stable or nearly so in a larger supercell, of 128 atoms whose images lie 16.2 Å apart, and corrected them likewise. That changed their energies by −0.06 eV at −1. The results include those changes, while the structures and any other state's energy are the first cell's. Counting from the valence-band top, the first cell alone gave (0/−1) shallow, about 0.03 eV from the valence-band top by a hydrogen-like model.", "The level (0/−1) is shallow: no deeper state of its hole was found by a search that began in PBEsol, and a hydrogen-like model with a calculated band mass of 0.39 free-electron masses binds it by roughly 0.03 eV.", "At a charge of −1, it has 4 Ga at 2.05 to 2.08 Å, where As had 4 Ga at 2.45 to 2.48 Å.", "These energies put the crystal 18 meV per atom above its competing phases of other formulas, which is within the functional's error, so it is taken as level with them, which narrows the chemical potentials' range or fixes them.", "The levels on the other site are only for information, and are from r²SCAN's energies in the first supercell, counted from HSE06's valence-band top. On As1 it costs 0.08 eV more in mid-gap, and has (0/−1) shallow, about 0.03 eV from the valence-band top by a hydrogen-like model.", "With the Fermi level at the valence-band top, the formation energy is 4.22 eV at a charge of +1. By these runs that charge is never stable, and in a larger cell the defect may not keep it.", "The remaining notes are on the crystal's structure and ground state.", "Without spin–orbit coupling, a narrow gap in r²SCAN of a compound of Sb, Te, Hg or Tl can be too wide as well as too narrow."]}, "run_times": {"this_property": ["Our DFT code, r²SCAN single point (16 atoms, 3×3×3 k-mesh): 9 s on 4 vCPUs (Intel Xeon Platinum 8488C).", "Our DFT code, HSE06 single point (16 atoms, 4×4×4 k-mesh): 40 s on 16 vCPUs (AMD EPYC).", "Our DFT code, r²SCAN single point with band energies (16 atoms, 4×4×4 k-mesh, bands at 4 k-points): 15 s on 4 vCPUs (Intel Xeon 6975P-C).", "Our DFT code, r²SCAN DFPT permittivity and Born charges with their ground state (16 atoms, 3×3×3 k-mesh): 7.4 min on 4 vCPUs (Intel Xeon Platinum 8175M).", "Our DFT code, r²SCAN DFPT Γ-point phonons with their ground state (16 atoms, 3×3×3 k-mesh): 15 min on 16 vCPUs (AMD EPYC).", "pydefect, finite-size charge corrections, 19 runs: 1 to 3 s each on 4 vCPUs (AMD EPYC), summing to 38 s.", "Its runs, timed or not, include those on the perfect crystal, and any on an element, but not those behind its hull of competing phases."]}}